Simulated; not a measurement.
{"formula": "Ti4V2O9", "space_group": "Cc", "property": "a calculation that gave no result", "of": {"calculation": "a slab", "settings": {"faces": 3, "most_electrons": 3000, "hybrid_electrons": 1200, "states": true, "thickness": 12, "hybrid": true}, "face": "(1 0 0)", "cut": "1 of 2"}, "method": {"name": "a slab, for the crystal as relaxed in r²SCAN+U (U = 1.4 eV on Ti and 1 eV on V)", "program": "dft"}, "notes": ["The remaining notes are on the crystal's structure and ground state.", "In our tests on oxides, the gap in r²SCAN with a U missed measured ones by 0.5 eV on average, and was about as often too wide as too narrow.", "r²SCAN+U can choose the wrong magnetic order, or give one to a crystal that really has none.", "With a U, an order of the d orbitals can distort a crystal far more than it really does."], "caution": "Some of these results are doubtful; see the notes after them.", "structure": {"cell": {"a": 8.812, "b": 5.121, "c": 14.045, "beta": 90.64}, "sites": [["Ti", "4a", 0, 0.0002, 0], ["Ti", "4a", 0.0005, 0.0136, 0.295], ["Ti", "4a", 0.3325, 0.0097, 0.134], ["Ti", "4a", 0.3393, 0.0008, 0.8361], ["V", "4a", 0.1687, 0.4951, 0.4676], ["V", "4a", 0.171, 0.4874, 0.661], ["O", "4a", 0.0123, 0.3241, 0.5641], ["O", "4a", 0.1495, 0.1365, 0.398], ["O", "4a", 0.1665, 0.1844, 0.0653], ["O", "4a", 0.1782, 0.1336, 0.737], ["O", "4a", 0.334, 0.3411, 0.5632], ["O", "4a", 0.3437, 0.3186, 0.2356], ["O", "4a", 0.3567, 0.3516, 0.8992], ["O", "4a", 0.4841, 0.1583, 0.7313], ["O", "4a", 0.4973, 0.1987, 0.3964]], "relaxed_in": "r²SCAN+U (U = 1.4 eV on Ti and 1 eV on V)", "starting_structure": "a calculated one from the Alexandria database"}, "ground_state": {"method": "r²SCAN+U", "program": "dft", "energy_above_hull_meV_per_atom": 9, "magnetic_order": "antiferromagnetic"}, "notes_on_the_results": {"notes": ["Those differ slightly, which adds to the error of any difference between the runs, and can by itself fail a check.", "The slab of (1 0 0) gave no values. A run needed more time or memory than it was given.", "The remaining notes are on the crystal's structure and ground state.", "The crystal's relaxation began in space group P-3c1 with 30 atoms in the primitive cell, and didn't keep that symmetry."]}, "run_times": {"this_calculation": ["The learned potential PET-OMat, first guess at the structure, which DFT may not use (60 atoms): 11 s on 4 vCPUs (Intel Xeon).", "The learned potential PET-OMat, screening and relaxations of candidate slabs, 7 runs: from 14 s (at most 96 atoms) to 20 min (at most 200 atoms, 12 faces) on 16 vCPUs (AMD EPYC), summing to 31 min.", "r²SCAN+U single point, 8 runs (spin-polarised): from 94 s (60 atoms, 48 k-points) to 26 min (120 atoms, 24 k-points, cell with vacuum) on 16 vCPUs, summing to 55 min.", "r²SCAN+U single point, 6 runs (spin-polarised): from 12 min (60 atoms, 360 k-points) to 5.9 h (300 atoms, 24 k-points, cell with vacuum) on 32 vCPUs, summing to 8.3 h.", "r²SCAN+U relaxation in a fixed cell, 4 runs (60 atoms, spin-polarised): from 6.7 min (48 k-points, 7 steps) to 17 min (72 k-points, 7 steps) on 16 vCPUs (AMD EPYC), summing to 45 min.", "r²SCAN+U relaxation in a fixed cell, 3 runs (spin-polarised): from 18 min (60 atoms, 385 k-points, 8 steps) to 44 min (120 atoms, 40 k-points, cell with vacuum, 8 steps) on 32 vCPUs, summing to 1.7 h.", "r²SCAN+U single point with band energies (120 atoms, 77 k-points, bands at 29 k-points, spin-polarised, cell with vacuum): 19 min on 32 vCPUs (AMD EPYC).", "r²SCAN+U single point with band energies, 2 runs (60 atoms, bands at 1 k-point, spin-polarised): 42 s (18 k-points) and 66 s (30 k-points) on 16 vCPUs (AMD EPYC).", "HSE06 single point with band energies (60 atoms, 12 k-points, bands at 6 k-points, spin-polarised): 4.1 min on 32 vCPUs (AMD EPYC).", "HSE06 single point, unfinished (60 atoms, 12 k-points, spin-polarised, cell with vacuum): 20 h on 16 vCPUs (AMD EPYC).", "r²SCAN+U single point, unfinished, 2 runs (spin-polarised, cell with vacuum): 65 min (300 atoms, 6 k-points) and 99 min (180 atoms, 44 k-points) on 32 vCPUs.", "r²SCAN+U single point, with its SCF unconverged (180 atoms, 12 k-points, spin-polarised, cell with vacuum): 77 min on 32 vCPUs (Intel Xeon).", "r²SCAN+U single point, out of memory, 2 runs (180 atoms, spin-polarised, cell with vacuum): 40 s (44 k-points) and 77 s (12 k-points) on 32 vCPUs (AMD EPYC).", "r²SCAN+U single point (180 atoms, 12 k-points, spin-polarised, cell with vacuum): 47 min on 32 vCPUs (AMD EPYC).", "Together these used 841 vCPU-hours."]}}